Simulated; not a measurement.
{"formula": "Nd2CoPtO6", "space_group": "P2_1/c", "property": "a calculation that gave no result", "of": {"calculation": "a search for hops corrected in HSE06", "settings": {"ion": "Nd", "by": "vacancy", "directions": 1}}, "method": {"name": "a search for hops corrected in HSE06, for the crystal as relaxed in r²SCAN+U (U = 2.3 eV on Co)", "program": "our DFT code"}, "notes": ["The remaining notes are on the crystal's structure and ground state.", "Nd is calculated as trivalent, with its 4f electrons held in the core, so their moment and levels are left out. Its PAW file is pslibrary's, regenerated with an added f projector that was set by agreement with VASP.", "VASP's runs for spin–orbit coupling didn't start from the ground state's filling of the orbitals, and with a U they may have ended in others.", "In our tests on oxides, the gap in r²SCAN with a U missed measured ones by 0.5 eV on average, and was about as often too wide as too narrow.", "The ground state's values with spin–orbit coupling are our DFT code's without it, plus the changes that VASP finds in r²SCAN+U, since our DFT code can't add it with our PAW files that hold 4f electrons in the core.", "r²SCAN+U can choose the wrong magnetic order, or give one to a crystal that really has none."], "structure": {"cell": {"a": 5.44, "b": 5.801, "c": 9.505, "beta": 124.87}, "sites": [["Nd", "4e", 0.2695, 0.067, 0.7501], ["Co", "2a", 0, 0, 0], ["Pt", "2d", 0.5, 0, 0.5], ["O", "4e", 0.151, 0.0314, 0.2511], ["O", "4e", 0.2469, 0.6953, 0.0498], ["O", "4e", 0.363, 0.2047, 0.0524]], "relaxed_in": "r²SCAN+U (U = 2.3 eV on Co)", "starting_structure": "a calculated one from the Open Quantum Materials Database"}, "ground_state": {"method": "r²SCAN+U", "program": "our DFT code", "energy_above_hull_meV_per_atom": 0, "magnetic_order_without_4f_moments": "antiferromagnetic"}, "notes_on_the_results": {"notes": ["No barrier is given for Nd by vacancies, since a calculation for HSE06's correction of the vacancy couldn't be completed. The search ran in the learned potential PET-OMat, in a supercell of 80 atoms that repeats every 10.9 Å, with the crystal's lattice held. The vacancy and its saddles were then relaxed again in a cell of 320 atoms (15.9 Å), whose energies are given. The potential has no notion of charge. Energies are counted from the vacancy's lowest form. The lowest hops are one of 4.12 Å along ⟨110⟩, with its saddle at 2.56 eV; one of 3.98 Å, at 2.76 eV; another of 3.98 Å, at 2.82 eV; one of 3.83 Å along ⟨110⟩, at 3.36 eV. Of 7 candidate hops, 4 were followed to a saddle. The search dropped 3 of the 7 beforehand, for lying over about 5 eV halfway or for sliding to another resting place. As the potential relaxes them, without DFT, the hops that it followed to a saddle cross the crystal along b at 2.56 eV. That figure doesn't count as a value. Every barrier, place, length and energy so far, but the perfect crystal's, comes from structures that the learned potential relaxed and DFT didn't. r²SCAN+U by our DFT code ran first, and put the saddle that seems to limit the path at 2.92 eV, with no correction for the cell's size. That isn't HSE06's value. In DFT, the vacancy is made by removing Nd³⁺, against a uniform background charge, so no polaron goes with it. A real vacancy may take a lower charge than that. In the supercell the potential has 2.65 eV for the saddle that limits its own easiest path, and on the same structures, with no atom moved, a second potential, MACE-MPA-0, has 2.84 eV."]}, "run_times": {"this_calculation": ["Our DFT code, HSE06 single point, 5 runs (spin-polarised): from 9.3 min (40 atoms, 4 k-points) to 2.4 h (79 atoms, 1 k-point, charged cell) on 16 vCPUs (Intel Xeon), summing to 6.3 h.", "Our DFT code, r²SCAN+U single point, 6 runs (spin-polarised): from 44 s (40 atoms, 4 k-points) to 6.1 min (79 atoms, 1 k-point, charged cell) on 4 vCPUs (Intel Xeon), summing to 17 min.", "The learned potential PET-OMat, relaxations and nudged elastic bands for a vacancy's hops, then single points of the smaller cell in MACE-MPA-0 (79 atoms, at least 4 paths, minima and saddles relaxed again with 319 atoms): 3.5 min on 16 vCPUs (Intel Xeon).", "The learned potential PET-OMat, finite-difference Hessian to precondition DFT's steps, 2 runs (79 atoms): 70 to 80 s each on 4 vCPUs (AMD EPYC).", "Our DFT code, HSE06 single point, with its SCF unconverged, 2 runs (79 atoms, 1 k-point, spin-polarised, charged cell): 6.2 to 14 min each on 16 vCPUs.", "Together these used 108 vCPU-hours."]}}